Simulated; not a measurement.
{"material": "amorphous Y₇₀La₃₀ oxynitride with 36% N", "family": "amorphous high-κ oxides", "design": {"base": "Y", "second": "La", "second_percent": 30, "third": null, "third_percent": 0, "fourth": null, "fourth_percent": 0, "nitrogen": 36}, "nominal_atomic_percent": {"La": 13.21, "N": 20.15, "O": 35.82, "Y": 30.82}, "method": "One cell of this glass, which learned potentials quenched from the melt and DFT then relaxed. One cell's values scatter about the glass's. Springs kept the hot anions from pairing. So fast a quench leaves more disorder than a real glass has, and the composition may really crystallise or unmix. VASP then calculated the cells in r²SCAN+rVV10 at one k-point, without spin. A cell counts as relaxed if no force is over 0.15 eV/Å. A learned potential proposes how the ions follow a strain or a field, and directions in which it slides are pinned. That can leave one cell's modulus a fifth too high. The moduli are Voigt's averages, an upper bound. Neighbours are counted within 1.32 times the cation's usual distance to its three nearest anions, and their means are over the cations. The mean bond length averages each kind of bond's median. The formation energy is from the elements' crystals and molecules, whose runs had their own cutoff and k-meshes, with no correction. The electrons' responses are plain r²SCAN's. The spectrum is of independent electrons on a finer mesh, with the empty bands raised by HSE06's shift. Tauc's line is fitted where α is 30,000 to 200,000 per cm, and no gap is given where it ends well below the cells' lowest transitions. The index is at 633 nm, from ε∞ in a finite field, with that spectrum's dispersion.", "check_against_measurements": {"summary": "Against measurements on dense films and bulk glasses of oxides and oxynitrides, this method's mean error, and its root-mean-square error in a change, were: density 1% low and 5% (45 cases); Young's modulus 18% low and 21% (29 cases); index 1% high and 3% (34 cases); dielectric constant κ 3% low and 37% (76 cases); Tauc gap 13% low and 23% (31 cases, and 1 with no value). Over amorphous materials of all sorts, they were 1% high and 2% for 50 bond lengths, and 1% high and 13% for 53 coordination numbers. No formation energy or thermal conductivity was compared.", "properties": {"density": {"bar": "met", "least_change_taken_as_resolved": "12%"}, "Young's modulus": {"bar": "missed, with an error in a change of 21% (23% among films), against a bar of 11% and 64% for predicting no change", "least_change_taken_as_resolved": "26%"}, "refractive index": {"bar": "missed, with an error in a change of 4.1% among films, against a bar of 3.5% and 19% for predicting no change", "least_change_taken_as_resolved": "7%"}, "dielectric constant κ": {"bar": "missed, with an error in a change of 37% (45% among films), against a bar of 15% and 90% for predicting no change", "least_change_taken_as_resolved": "57%"}, "Tauc gap": {"bar": "missed, with an error in a change of 23%, against a bar of 9% and 39% for predicting no change", "least_change_taken_as_resolved": "26%"}, "mean bond length": {"bar": "missed, with an error in a change of 2.7% among films, against a bar of 2% and 22% for predicting no change", "least_change_taken_as_resolved": "4%"}, "mean coordination number": {"bar": "missed, with an error in a change of 13% (15% among films), against a bar of 10% and 69% for predicting no change", "least_change_taken_as_resolved": "17%"}}}, "known_limit": "In the comparison with measurements, five of nine films with much La or Zr had a calculated κ of 1.6 to 1.8 times the measured one, though two of LaLuO₃ had a third too little. So a rise in κ that comes from adding either may not be real.", "atoms_in_the_cell": {"La": 13, "N": 20, "O": 36, "Y": 31}, "density_g_per_cm3": 5.328, "youngs_modulus_gpa": 83.68, "mean_coordination": 5.432, "mean_bond_length_angstrom": 2.346, "formation_energy_ev_per_atom": -2.879, "static_dielectric_constant": 22.548, "refractive_index": 2.288, "tauc_gap_ev": 2.99, "bulk_modulus_gpa": 78.226, "shear_modulus_gpa": 31.656, "electronic_dielectric_constant": 4.89, "hse06_gap_between_levels_at_gamma_ev": 2.625, "failures": [], "structure_from_the_learned_potential": {"cubic_cell_side_angstrom": 11.929, "positions_angstrom": {"La": [[3.543, 0.738, 0.486], [6.896, 3.019, 1.457], [4.359, 3.011, 7.117], [3.218, 9.941, 6.141], [8.192, 3.88, 7.244], [6.552, 0.498, 10.079], [8.834, 11.764, 1.313], [2.42, 5.997, 8.839], [5.612, 4.485, 4.086], [3.119, 9.294, 9.925], [2.889, 1.64, 3.971], [9.012, 3.262, 10.702], [2.823, 6.275, 4.518]], "N": [[0.593, 1.123, 4.427], [6.823, 5.365, 2.245], [3.781, 8.351, 0.083], [10.868, 10.236, 2.997], [8.549, 9.658, 0.281], [1.696, 1.985, 1.484], [3.087, 0.964, 6.368], [10.939, 4.24, 3.781], [6.309, 3.1, 5.998], [2.643, 8.597, 4.355], [11.225, 2.37, 10.765], [1.236, 7.631, 9.958], [3.418, 5.32, 11.172], [7.938, 11.044, 8.794], [5.793, 11.563, 0.55], [9.045, 0.507, 5.631], [10.127, 8.315, 8.766], [9.17, 5.6, 5.927], [5.294, 6.617, 5.004], [10.64, 2.787, 6.908]], "O": [[4.623, 1.979, 9.345], [1.267, 1.501, 8.629], [7.845, 9.041, 5.641], [6.892, 7.754, 8.0], [8.024, 2.086, 8.862], [0.278, 5.264, 8.234], [0.874, 10.363, 5.876], [4.634, 2.923, 0.56], [5.424, 10.221, 5.353], [3.379, 5.125, 6.756], [5.405, 1.547, 3.288], [9.387, 4.219, 0.927], [1.909, 10.509, 8.238], [3.639, 7.935, 7.905], [0.847, 8.096, 1.889], [5.793, 4.967, 8.583], [9.624, 6.871, 2.615], [10.621, 8.908, 5.933], [10.56, 7.006, 11.897], [0.448, 6.605, 4.666], [6.862, 4.567, 11.265], [11.102, 10.807, 11.697], [4.923, 10.807, 8.744], [6.785, 7.287, 11.561], [10.583, 1.335, 2.183], [7.624, 11.341, 3.34], [3.272, 6.312, 2.117], [8.125, 2.877, 3.623], [0.826, 4.97, 1.053], [9.08, 5.307, 9.301], [11.007, 11.322, 8.672], [5.458, 9.081, 2.349], [3.364, 3.907, 3.625], [3.099, 11.295, 2.498], [7.929, 1.55, 11.828], [2.421, 11.66, 10.716]], "Y": [[11.865, 3.15, 8.722], [11.525, 3.024, 1.074], [8.845, 5.035, 3.717], [0.386, 0.066, 2.527], [7.202, 6.301, 9.693], [3.203, 0.373, 8.666], [0.318, 8.877, 4.34], [6.286, 9.394, 0.285], [4.953, 3.863, 10.506], [0.263, 0.311, 10.422], [9.047, 7.668, 6.847], [11.31, 4.995, 5.908], [9.465, 9.988, 10.087], [11.869, 9.464, 7.787], [9.301, 10.447, 4.676], [6.223, 8.427, 4.286], [8.516, 6.27, 0.818], [5.49, 11.335, 2.778], [2.816, 4.029, 1.402], [6.549, 9.944, 7.466], [3.092, 9.004, 2.212], [9.353, 0.667, 7.781], [0.837, 0.546, 6.53], [10.715, 8.994, 1.091], [10.999, 6.647, 9.799], [1.801, 6.896, 0.14], [4.964, 6.454, 0.693], [5.15, 6.574, 7.145], [7.132, 1.348, 4.769], [11.644, 6.044, 2.613], [10.455, 2.083, 4.439]]}}, "structure_relaxed_by_dft": {"cubic_cell_side_angstrom": 11.908, "positions_angstrom": {"La": [[3.545, 0.721, 0.486], [6.882, 2.995, 1.476], [4.349, 3.006, 7.103], [3.224, 9.931, 6.113], [8.126, 3.895, 7.253], [6.548, 0.498, 10.065], [8.829, 11.748, 1.304], [2.399, 6.0, 8.815], [5.566, 4.51, 4.079], [3.112, 9.28, 9.901], [2.908, 1.611, 3.972], [8.992, 3.276, 10.693], [2.799, 6.277, 4.514]], "N": [[0.601, 1.124, 4.417], [6.792, 5.379, 2.251], [3.775, 8.335, 0.073], [10.834, 10.225, 2.982], [8.532, 9.64, 0.266], [1.668, 1.965, 1.447], [3.103, 0.951, 6.354], [10.909, 4.232, 3.769], [6.284, 3.102, 5.978], [2.618, 8.581, 4.352], [11.19, 2.366, 10.73], [1.231, 7.613, 9.942], [3.411, 5.312, 11.136], [7.937, 11.024, 8.789], [5.771, 11.537, 0.566], [9.022, 0.506, 5.637], [10.109, 8.306, 8.759], [9.15, 5.579, 5.914], [5.311, 6.629, 5.005], [10.689, 2.746, 6.894]], "O": [[4.623, 1.963, 9.35], [1.285, 1.51, 8.623], [7.846, 9.032, 5.643], [6.883, 7.745, 7.994], [8.012, 2.101, 8.844], [0.246, 5.28, 8.197], [0.858, 10.356, 5.857], [4.628, 2.928, 0.57], [5.432, 10.203, 5.3], [3.377, 5.113, 6.736], [5.407, 1.526, 3.282], [9.363, 4.216, 0.949], [1.894, 10.508, 8.216], [3.619, 7.933, 7.846], [0.834, 8.081, 1.878], [5.816, 4.946, 8.57], [9.582, 6.858, 2.635], [10.603, 8.883, 5.927], [10.535, 6.988, 11.883], [0.437, 6.585, 4.664], [6.849, 4.58, 11.257], [11.086, 10.795, 11.672], [4.919, 10.771, 8.713], [6.763, 7.283, 11.546], [10.56, 1.334, 2.187], [7.626, 11.311, 3.329], [3.257, 6.315, 2.113], [8.132, 2.838, 3.615], [0.806, 4.956, 1.041], [9.066, 5.308, 9.303], [10.998, 11.307, 8.657], [5.46, 9.039, 2.338], [3.325, 3.891, 3.604], [3.101, 11.263, 2.509], [7.904, 1.563, 11.801], [2.428, 11.619, 10.692]], "Y": [[11.873, 3.159, 8.721], [11.487, 3.017, 1.074], [8.811, 5.004, 3.713], [0.386, 0.075, 2.519], [7.195, 6.305, 9.688], [3.211, 0.368, 8.64], [0.305, 8.861, 4.33], [6.259, 9.38, 0.285], [4.957, 3.849, 10.487], [0.285, 0.315, 10.403], [9.035, 7.652, 6.843], [11.287, 4.976, 5.902], [9.466, 9.981, 10.071], [11.861, 9.454, 7.765], [9.288, 10.437, 4.668], [6.272, 8.397, 4.255], [8.482, 6.256, 0.829], [5.487, 11.289, 2.798], [2.786, 4.006, 1.389], [6.563, 9.933, 7.439], [3.103, 8.965, 2.214], [9.362, 0.69, 7.778], [0.833, 0.564, 6.524], [10.686, 8.983, 1.085], [10.978, 6.639, 9.785], [1.789, 6.885, 0.147], [4.955, 6.429, 0.688], [5.139, 6.558, 7.137], [7.111, 1.337, 4.766], [11.6, 6.031, 2.603], [10.446, 2.078, 4.436]]}}, "run_times": ["melt and quench on the learned potential PET-MAD-S 1.6 (with VASP's single points, to correct its pressure), 6 runs (100 to 102 atoms): 3,888 to 6,386 s each on 4 vCPUs (AMD EPYC, Intel Xeon).", "r²SCAN+rVV10 relaxation in VASP, 6 runs (100 to 102 atoms): 418 to 2,338 s each on 16 vCPUs (AMD EPYC, Intel Xeon).", "r²SCAN response to a field in VASP, 4 runs (100 to 102 atoms): 3,455 to 3,855 s each on 16 vCPUs (AMD EPYC, Intel Xeon).", "r²SCAN+rVV10 force constants in VASP, 4 runs (100 to 102 atoms): 683 to 1,527 s each on 16 vCPUs (AMD EPYC, Intel Xeon).", "r²SCAN+rVV10 elastic constants in VASP, with no result: 1,825 s on 16 vCPUs (Intel Xeon).", "HSE06 levels in VASP, 4 runs (100 to 102 atoms): 303 to 659 s each on 16 vCPUs (AMD EPYC).", "r²SCAN optical spectrum in VASP, 4 runs (100 to 102 atoms): 1,145 to 2,679 s each on 16 vCPUs (AMD EPYC).", "r²SCAN+rVV10 elastic constants in VASP, 5 runs (100 to 102 atoms): 980 to 1,911 s each on 16 vCPUs (AMD EPYC, Intel Xeon)."]}